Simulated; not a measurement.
{"formula": "(NH4)2PdCl6", "space_group": "P2_1/c", "property": "band gap under pressure", "method": {"name": "r²SCAN+rVV10, from cells of slightly less and more volume with the shape and atoms relaxed, at 0 K", "program": "dft", "known_error": "In our tests of r²SCAN on nine mostly stiff crystals without moments, the gap's dE/d ln V was on average 1.0 eV from the measured one and its dE/dP 7 meV per GPa, though a soft crystal's error per GPa can be many times that."}, "notes": ["Its molecules, chains or layers are only weakly bound to one another, so the modulus, and any slope per GPa, is rough."], "caution": "The crystal's structure or ground state is in some doubt; see the notes after the results.", "values": {"gap_slope_with_pressure_meV_per_GPa": -107, "gap_slope_with_log_volume_eV": 2.12, "least_direct_gap_slope_with_log_volume_eV": 2.12, "hydrostatic_bulk_modulus_GPa": 19.8}, "structure": {"cell": {"a": 6.815, "b": 6.818, "c": 12.002, "beta": 124.51}, "sites": [["N", "4e", 0.2513, 0.0001, 0.7501], ["H", "4e", 0.0997, 0.5565, 0.1656], ["H", "4e", 0.2318, 0.1483, 0.7557], ["H", "4e", 0.28, 0.5676, 0.3347], ["H", "4e", 0.3942, 0.5229, 0.2444], ["Pd", "2a", 0, 0, 0], ["Cl", "4e", 0.2204, 0.2408, 0.4982], ["Cl", "4e", 0.237, 0.003, 0.2355], ["Cl", "4e", 0.2593, 0.7222, 0.5]], "relaxed_in": "r²SCAN+rVV10", "starting_structure": "a calculated one from the Materials Project"}, "ground_state": {"method": "r²SCAN+rVV10", "program": "dft", "energy_above_hull_meV_per_atom": 0, "band_gap_eV": 1.27, "magnetic_order": "none"}, "notes_on_the_results": {"notes": ["With 2% less and more volume (steps of 0.02 in ln V), and the shape and atoms relaxed, the pressure changes by +0.43 and −0.37 GPa, which is a bulk modulus of 19.8 GPa. Each 1% of volume changes a by 0.32%, b by 0.31% and c by 0.35%, and the angles too.", "The r²SCAN+rVV10 gap changes by −42 meV when squeezed and by +43 meV when stretched, so dE/d ln V is 2.12 eV and dE/dP is −106.9 meV per GPa.", "The gap stays direct, so the least direct gap has nearly the same slope.", "The remaining notes are on the crystal's structure and ground state.", "In our tests on crystals of molecules, so narrow a gap in r²SCAN+rVV10 was typically 25 to 40% narrower than HSE06's."]}, "run_times": {"this_property": ["r²SCAN+rVV10 relaxation in a fixed cell, 9 runs (34 atoms, 90 k-points): from 12 s (1 step) to 49 s (3 steps) on 16 vCPUs, summing to 4.6 min.", "r²SCAN+rVV10 single point with band energies, 3 runs (34 atoms, 24 k-points, bands at 38 k-points): 7 to 20 s each on 16 vCPUs, summing to 41 s.", "Together these used 85 vCPU-minutes."]}}